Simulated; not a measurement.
{"formula": "La3CoSi2", "space_group": "Pnma", "property": "orbital make-up of the electronic states", "method": {"name": "r²SCAN, with Löwdin's projections of the states", "program": "our DFT code", "known_error": "In our tests on 61 crystals, our DFT code and VASP agreed within 0.05 eV on a centre and 1 point on a share nine times in ten, but another choice of orbitals often changes a share by 10 to 60% of itself, and typically moves a centre by 0.1 eV, or by 0.3 for an early metal's d and 0.7 for a metal's p."}, "notes": ["Our DFT code projects the states on free atoms' orbitals, made orthogonal by Löwdin's method, and our own script averages over energy, so counts and shares are approximate.", "A shell's centre is the mean energy of the middle 80% of its filled states, over all its element's atoms, and its marks are the means around their 10% and 90% points. Its count includes its share of the bonds, so a formally empty shell has one too.", "Energies are from the Fermi level, and states are counted down to −12 eV, or −17 for La 5d and Si 3p. A shell may have gaps between its marks, so its centre is a mean and needn't be a level. Weight in a distant band can pull a mark far out, and the centre too.", "Densities of states are of both spins, and are converged to about 5%, except beside narrow peaks and in dips. Those at the Fermi level are averaged over about 0.1 eV, so beside a steep edge they take in its tail.", "The rest of the states lies in shells that aren't named, such as most elements' outer s, or in no orbital, as between the atoms. Most metals' empty p shells aren't projected on, so their neighbours' counts and shares take in part of that weight.", "The d shell of La is wide enough to take in part of the neighbours' states, so its weight in the filled states and at the Fermi level can be too high.", "The f shell of La is empty in the free atom, so its count is mixed in from other states, and its weight in the filled states and at the Fermi level depends much on the projection.", "The remaining notes are on the crystal's structure and ground state.", "r²SCAN puts the magnetic metals Cr, Fe and Co too low in energy beside many of their compounds, so one that has been made can seem unstable, most of all where that element is among its competing phases.", "r²SCAN can give a metal moments that are too large, or that the real one lacks, and can choose the wrong order."], "caution": "The crystal's structure or ground state is in some doubt; see the notes after the results.", "structure": {"cell": {"a": 12.116, "b": 4.306, "c": 11.714}, "sites": [["La", "4c", 0.0592, 0.25, 0.1255], ["La", "4c", 0.2176, 0.25, 0.799], ["La", "4c", 0.3827, 0.25, 0.0578], ["Co", "4c", 0.1298, 0.25, 0.3613], ["Si", "4c", 0.2965, 0.25, 0.4881], ["Si", "4c", 0.4673, 0.25, 0.817]], "relaxed_in": "r²SCAN", "starting_structure": "a calculated one from the Alexandria database"}, "values": {"filled_shells": {"La 5d": {"electrons_per_atom": 2.2, "centre_eV": -1.93, "lower_mark_eV": -5.9, "upper_mark_eV": -0.4}, "La 4f": {"electrons_per_atom": 0.2, "centre_eV": -1.3, "lower_mark_eV": -3.7, "upper_mark_eV": -0.3}, "Co 3d": {"electrons_per_atom": 7.8, "centre_eV": -1.72, "lower_mark_eV": -2.8, "upper_mark_eV": -0.5}, "Si 3p": {"electrons_per_atom": 3.0, "centre_eV": -1.87, "lower_mark_eV": -3.4, "upper_mark_eV": -0.6}}, "states_at_the_fermi_level_per_eV_per_atom": 0.37, "mean_states_per_eV_per_atom_in_ranges_from_the_fermi_level": {"−1.5 to 0 eV": 1.05, "−0.3 to 0 eV": 0.56, "0 to 0.3 eV": 0.69, "0 to 1.5 eV": 0.87}, "shares_at_the_fermi_level_percent": {"La 5d": 50, "Co 3d": 21, "Si 3p": 14, "La 4f": 6, "the rest": 9}, "states_at_the_fermi_level_per_eV_per_atom_of_its_element": {"La 5d": 0.36, "La 4f": 0.041, "Co 3d": 0.47, "Si 3p": 0.16}}, "ground_state": {"method": "r²SCAN", "program": "our DFT code", "energy_above_hull_meV_per_atom": 29, "magnetic_order": "antiferromagnetic", "kind_of_order_is_decided_in_this_method": false}, "notes_on_the_results": {"notes": ["Within 1.5 eV of the Fermi level the density of states, per eV and atom and averaged over about 0.1 eV, is highest (1.33) at −1.20 eV. It stays above half of that from −2.98 to −0.18 eV, which reaches beyond those 1.5 eV. Within 1.5 eV of the Fermi level it is lowest (0.36) at −0.05 eV.", "The remaining notes are on the crystal's structure and ground state.", "The magnetic order is undecided, since the lowest states are too close to rank with confidence."]}, "run_times": {"this_property": ["Our DFT code, r²SCAN single point with density of states, 2 runs (48 atoms, 72 k-points, 240-point k-mesh for the density of states, spin-polarised): 32 to 56 min each on 16 vCPUs (AMD EPYC)."]}}